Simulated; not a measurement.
{"formula": "Sr4CuZnW2O12", "space_group": "P4/m", "property": "refractive index and optical absorption", "method": {"name": "r²SCAN by independent particles, moved to HSE06's gap, without excitons, local fields, phonons or spin–orbit coupling", "program": "dft", "known_error": "We have no test on magnets, and in our tests on 54 other crystals with direct gaps over 1.2 eV, it missed the refractive index measured below the gap by 3% on average."}, "notes": ["Spin–orbit coupling, which is left out, may change the gap and this spectrum.", "The onsets share the error of HSE06's gap. In our tests on nine magnetic oxides of copper, HSE06's gap was always wider than the measured one, by 1.4 eV on average.", "The remaining notes are on the crystal's structure and ground state.", "r²SCAN can choose the wrong magnetic order, or give one to a crystal that really has none."], "caution": "Some of these results are doubtful; see the notes after them.", "structure": {"cell": {"a": 5.481, "c": 8.268}, "sites": [["Sr", "4i", 0, 0.5, 0.2506], ["Cu", "1a", 0, 0, 0], ["Zn", "1d", 0.5, 0.5, 0.5], ["W", "1b", 0, 0, 0.5], ["W", "1c", 0.5, 0.5, 0], ["O", "2g", 0, 0, 0.2688], ["O", "2h", 0.5, 0.5, 0.2331], ["O", "4j", 0.2165, 0.2948, 0], ["O", "4k", 0.1939, 0.7093, 0.5]], "relaxed_in": "r²SCAN", "starting_structure": "a calculated one from the Materials Project"}, "values": {"refractive_index_at_long_wavelengths": 2.04, "electronic_permittivity": 4.15, "refractive_index_at_589_nm": 2.09, "refractive_index_at_589_nm_by_polarisation": {"across c": 2.13, "along c": 2.02}, "birefringence_at_long_wavelengths": 0.08, "birefringence_at_589_nm": 0.11, "abbe_number": 23, "onset_of_direct_absorption_at_1_per_μm_eV": 3.23, "onset_above_band_gap_eV": 0.26, "onset_of_direct_absorption_at_10_per_μm_eV": 3.44, "direct_absorption_at_589_nm_per_μm": 0, "efficiency_of_an_ideal_solar_cell_0.5_μm_thick_by_direct_absorption_percent": 2.4}, "ground_state": {"method": "r²SCAN", "program": "dft", "energy_above_hull_meV_per_atom": 16, "magnetic_order": "antiferromagnetic"}, "notes_on_the_results": {"notes": ["Every transition is moved up by 2.68 eV, which makes the least direct gap 3.19 eV, as in HSE06. The band gap in HSE06 is 2.97 eV, and without phonons nothing is absorbed between the two.", "The transition across r²SCAN's least direct gap is forbidden or nearly so: its Kane energy 2|p|²/m is under 0.01 eV. No transition at that point up to 3.0 eV higher has a mean Kane energy of 1 eV.", "Some polarisation reaches 1 per μm at 3.22 eV, and each has done so by 4.10 eV. But they don't all reach it at once until 4.38 eV. By axis, it is first reached at 3.22 eV across c and 4.09 eV along c.", "Up to 10 eV, the mean ε₂, smoothed, has peaks of 1.4 at 3.6 eV, 0.58 at 4.7 eV, 0.93 at 5.3 eV and 7.2 at 7.7 eV.", "Sunlight (AM1.5G) offers 2.0 mA/cm² above the band gap of 2.97 eV, of which a film 500 nm thick on a mirror, with no reflection at its front, absorbs 1.0 by direct transitions. With only the radiative loss of a perfect absorber with that gap, a film's efficiency would be 2.4%. That is as uncertain as the absorption near the edge.", "The shift exceeds the gap that it corrects, so the strength of the absorption near the edge is uncertain. Where that absorption is strong, the index is uncertain too, even at long wavelengths. In a magnet one shift for all transitions is crude, and those within an ion's own shell, which colour many such crystals, are missing. If p, d or f levels of W form a band edge, spin–orbit coupling mixes them, which can brighten a weak or forbidden transition, though not one that parity forbids, and can shrink the spread between polarisations.", "The remaining notes are on the crystal's structure and ground state.", "Without a U, the gap in r²SCAN of a compound with moments on an open d shell can be several times too narrow."]}, "run_times": {"this_property": ["HSE06 single point with band energies (40 atoms, 16 k-points, bands at 2 k-points, spin-polarised): 1.7 min on 32 vCPUs (AMD EPYC).", "r²SCAN single point with independent-particle optics, 2 runs (40 atoms, 200 k-points, spin-polarised): 80 s (1 k-point for the optics, 110 empty bands) and 49 min (171 empty bands) on 16 vCPUs (AMD EPYC).", "Together these used 14 vCPU-hours."]}}